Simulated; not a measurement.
{"step": "cyclo[C(CHCH2)CHCHCHCH]* → cyclo[C(CHCH)CHCHCHCH]* + H*", "face": "Ni(111)", "about": "Part of a network of reactions for the thermal atomic layer deposition of Ni on itself. The slab was cut from the crystal at rev-vdW-DF2's lattice (a = 3.497 Å), and is 6.1 Å thick, with its lowest 50% of atoms held. It's a magnet in rev-vdW-DF2, with up to 0.7 μB on an atom, and the learned potentials that proposed its structures take no spin. In rev-vdW-DF2's tests of this slab with Cl, CO and an adatom, a finer k-mesh than the energies' moved an energy of adsorption by up to 0.01 eV (0.8%), a wider cell (where the site was the same) by 0.007 eV (0.4%), and more held layers by 0.01 eV (0.6%), where the percentages are of those energies' mean size. r²SCAN+rVV10 makes the clean slab a stronger magnet than rev-vdW-DF2 does (0.81 μB an atom against 0.65), and can stand apart on it: counted from CH₄ and H₂, it puts a C atom 0.48 eV higher, against at most 0.13 on the pure metals without spin.", "method": "Plane-wave PAW DFT in our DFT code. rev-vdW-DF2 made the structures and vibrations, from starts that learned potentials proposed, and r²SCAN+rVV10, optB88-vdW and RPBE are single points on those structures. optB88-vdW is close kin to rev-vdW-DF2, so their agreement shows little, and RPBE has no dispersion, so it binds large fragments too weakly. A star marks what is adsorbed. Each fragment is alone in its cell on a clean face, where a film that grows is crowded and rough. Energies are electronic, with no zero-point energy unless they say so. The slab is Ni64, with its lowest 32 atoms held, in a cell of 0.85 nm² by 22.5 Å, with a dipole correction. Its k-mesh is 2×2 shifted for structures and 3×3 shifted for energies, which are extrapolated from a Gaussian smearing of 0.2 eV. Each energy had a search for lower electronic states. rev-vdW-DF2's also tested for a magnet, and the other methods have spin only where it found one. Wavenumbers are with the slab held still, so by the reduced mass the stretch of a bond to one of its atoms is too low, by up to about half where that atom is much the lighter. Reactants and products are each at their lowest found, and apart, from runs that aren't among those timed here. Atoms count as bonded within 1.22 times the sum of their covalent radii plus 0.1 Å, and hollows of different stacking aren't told apart.", "search": "The learned potential PET-MAD began 18 scans and 40 guesses with the bonds half made, and refined the lowest, which it also tried at 24 other places. Another learned potential climbed from 32 copies of the lowest tops. DFT tried 3 of the lowest paths, and a lower one may exist. Moves between sites and conformers are taken to be faster than the step. One calculator jumped between all these structures, which is the likely cause of any warning on its trajectory's energy.", "known_errors": ["Against 15 barriers of small molecules on Ru, Rh, Ir and NiAl, derived from measurements (three are those of functionals that match molecular beams, one of them RPBE), the mean absolute error was 0.41 eV (46% of the mean size) in rev-vdW-DF2, 0.50 (55%) in r²SCAN+rVV10, 0.35 (39%) in optB88-vdW and 0.16 (18%) in RPBE. On average rev-vdW-DF2 put the 7 from the gas 0.56 eV (77%) too low, the 5 splittings on the surface 0.29 eV (31%) too low and the 3 recombinations 0.28 eV (22%) too high. In rev-vdW-DF2, 29 differences between them of over 0.2 eV (0.87 on average) were 58% off, and 86% had the right sign. So rev-vdW-DF2 missed our pass mark (0.2 eV and 25%, with differences under 50% off and 85% right in sign). RPBE met it. Trends between faces are barely tested. No measured case had a halogen, a precursor or a large ligand, or was on Mo or a silicide.", "A random 162 steps were searched again on PET-MAD alone, about three times as hard and from another seed. In rev-vdW-DF2 its top was over 0.1 eV lower (about 14% of a typical barrier) in 24, and that much higher in 11. Only 10 of the lower ones were converged saddles that lead to the products, and those were at most 0.5 eV lower.", "As a test of the program alone, VASP made r²SCAN+rVV10 single points on the same structures for 1099 steps of smaller fragments without spin. Its barriers differed from our DFT code's by a mean 0.004 eV (0.6% of their mean size), and by at most 0.03."], "outcome": "The top is a saddle that was converged on DFT's forces, with a negative curvature along its mode. DFT relaxations from its two sides gave the structures before and after it. Those could stop at 0.05 eV/Å, so either may be a shelf and no true minimum.", "top_above_the_reactants_eV": {"rev-vdW-DF2": 0.61, "r²SCAN+rVV10": 0.65, "optB88-vdW": 0.68, "RPBE": 0.71, "range": "0.10 eV, 15% of their mean size (0.07 eV without RPBE)"}, "reaction_energy_eV": {"rev-vdW-DF2": -0.01, "r²SCAN+rVV10": -0.03, "optB88-vdW": 0.05, "RPBE": 0.09, "range": "0.12 eV, of values near zero (0.08 eV without RPBE)", "signs": "too near zero to tell"}, "rates": {"about": "By transition-state theory, at kT/h over the highest in free energy of the top and the two sides, with no tunnelling, diffusion or count of equivalent paths. Where two fragments meet, a constant is per site, and is to be multiplied by both coverages. The adsorbate's atoms vibrate harmonically on a rigid slab, with imaginary modes and those under 50 cm⁻¹ raised to that, which understates the entropy of what is loosely bound.", "°C": [200, 300, 400], "forward": {"rev-vdW-DF2_zero_point_change_to_the_top_eV": -0.15, "rev-vdW-DF2_prefactor_over_the_top_at_300_°C_per_s": "4.9e+12", "log10_rate_constant_per_s": {"rev-vdW-DF2": [7.7, 8.6, 9.2], "r²SCAN+rVV10": [7.2, 8.2, 8.9], "optB88-vdW": [6.9, 8.0, 8.7], "RPBE": [6.6, 7.7, 8.5], "range": [1.1, 0.9, 0.7], "range_without_RPBE": [0.8, 0.6, 0.5]}}, "backward": {"rev-vdW-DF2_zero_point_change_to_the_top_eV": -0.02, "rev-vdW-DF2_prefactor_over_the_top_at_300_°C_per_s": "1.4e+13", "log10_rate_constant_per_s": {"rev-vdW-DF2": [6.7, 7.8, 8.7], "r²SCAN+rVV10": [6.1, 7.3, 8.3], "optB88-vdW": [6.6, 7.8, 8.6], "RPBE": [6.7, 7.8, 8.7], "range": [0.6, 0.5, 0.4], "range_without_RPBE": [0.6, 0.5, 0.4]}}}, "in_rev-vdW-DF2": {"apart": {"cyclo[C(CHCH2)CHCHCHCH]*": "C to 3 Ni; C to 1 Ni (×5)", "cyclo[C(CHCH)CHCHCHCH]*": "C to 3 Ni; C to 1 Ni (×6)", "H*": "H to 3 Ni"}, "along_the_path": {"before": {"eV_against_the_top_on_the_structures_mesh": -0.61, "parting_C1–H3_Å": 1.12, "bonded": "C to 3 Ni; C to 1 Ni (×5)"}, "top": {"eV_against_the_top_on_the_structures_mesh": 0.0, "parting_C1–H3_Å": 1.73, "bonded": "C to 3 Ni; H to 1 Ni; C to 1 Ni (×6)"}, "after": {"eV_against_the_top_on_the_structures_mesh": -0.57, "parting_C1–H3_Å": 2.9, "bonded": "C to 3 Ni; H to 3 Ni; C to 1 Ni (×6)"}}, "at_the_top": {"bonds_to_the_slab_Å": {"C1–Ni(s)": [1.9, 2.08, 2.13], "H3–Ni(s)": [1.49], "C4–Ni(s)": [2.01], "C6–Ni(s)": [2.25], "C7–Ni(s)": [2.0], "C9–Ni(s)": [2.1], "C11–Ni(s)": [2.09], "C13–Ni(s)": [1.99]}, "own_bonds_Å": {"C1–C4": 1.43, "C4–C6": 1.45, "C6–C7": 1.47, "C7–C9": 1.46, "C9–C11": 1.44, "C6–C13": 1.46, "C11–C13": 1.47}, "bader_charge_e": -0.67, "bader_charges_e": {"C1": -0.31, "C4": -0.09, "C6": -0.08, "C7": -0.12, "C9": -0.11, "C11": -0.12, "C13": -0.12}, "work_function_eV": {"clean": 5.33, "with_it": 4.08}, "d_band_centre_of_the_bonded_atoms_when_clean_eV": -1.46, "moment_of_the_cell_μB": {"clean": 41.45, "with_it": 39.2}, "largest_move_of_a_slab_atom_Å": 0.17, "wavenumbers_cm-1": "808i 78 113 166 276 286 313 351 368 431 480 500 569 580 666 716 745 752 755 779 845 851 865 958 967 1021 1045 1116 1177 1186 1251 1283 1310 1340 1401 1845 2808 3005 3057 3066 3084 3097", "structure_Å": "C1 0.00 0.00 1.50; H2 0.15 -0.97 2.03; H3 1.62 0.60 1.53; C4 -1.04 0.81 2.05; H5 -1.77 0.34 2.72; C6 -1.11 2.26 1.94; C7 -2.36 3.02 2.04; H8 -3.26 2.61 2.52; C9 -2.01 4.43 2.10; H10 -2.68 5.20 2.50; C11 -0.58 4.55 2.06; H12 -0.02 5.40 2.46; C13 0.00 3.20 1.95; H14 0.98 2.95 2.37; Ni(s) 1.16 0.60 0.12; Ni(s) -1.41 0.58 0.09; Ni(s) -0.14 -1.54 0.04; Ni(s) -0.09 2.79 0.01; Ni(s) -2.65 2.77 0.07; Ni(s) -1.37 4.94 0.17"}}, "run_times": ["a search for a fragment's poses with the learned potential PET-MAD (78 atoms): 1,142 s on 16 vCPUs (Intel Xeon).", "a search for a step's saddles with the learned potential PET-MAD (78 atoms): 954 s on 16 vCPUs (AMD EPYC).", "rev-vdW-DF2 search for a saddle and its ends in our DFT code, with the learned potential PET-MAD choosing the steps (78 atoms): 1,744 s on 16 vCPUs (Intel Xeon).", "rev-vdW-DF2 relaxation of a slab in our DFT code (64 atoms): 78 s on 16 vCPUs (AMD EPYC).", "rev-vdW-DF2 single point on a slab in our DFT code, with a search for lower electronic states, 3 runs (64 to 78 atoms): 133 to 168 s each on 16 vCPUs (AMD EPYC, Intel Xeon).", "r²SCAN+rVV10 single point on a slab in our DFT code, with a search for lower electronic states, 2 runs (64 to 78 atoms): 550 to 708 s each on 16 vCPUs (AMD EPYC, Intel Xeon).", "optB88-vdW single point on a slab in our DFT code, with a search for lower electronic states, 2 runs (64 to 78 atoms): 158 to 953 s each on 16 vCPUs (AMD EPYC, Intel Xeon).", "RPBE single point on a slab in our DFT code, with a search for lower electronic states, 2 runs (64 to 78 atoms): 178 to 316 s each on 16 vCPUs (Intel Xeon).", "searches for saddles and their ends with a learned potential, and not DFT (78 atoms): 15 s on one shared H100.", "rev-vdW-DF2 force constants of an adsorbate by finite differences in our DFT code, 3 runs (78 atoms): 624 to 1,046 s each on 16 vCPUs (AMD EPYC, Intel Xeon)."]}